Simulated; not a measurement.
{"formula": "VMoB3", "space_group": "Cmcm", "property": "optical response and colour of a metal", "method": {"name": "r²SCAN", "program": "dft", "known_error": "In our tests on 21 metals, its reflectance near 633 nm missed the measured one by 4 percentage points in the median, but by 19 to 28 in copper, TiN and AuAl₂, and in an earlier test by 38 in VN."}, "notes": ["The spectrum is that of independent particles, without local fields or spin–orbit coupling. The free electrons' damping isn't calculated, but taken as 0.1 eV. The transitions between bands are smeared by 0.1 eV, and their lifetimes, which would smooth peaks and dips, are left out.", "A reflectance is a flat surface's at normal incidence, and the colour is that of its mirror reflection in daylight. They and ε are means over polarisations. The film is free-standing and has that mean ε, and the sunlight is AM1.5G. The sphere is far smaller than the wavelength, and a value for a range is a mean over photon energy.", "The lowest plasmon is taken as the first energy at which ε₁ rises through zero with an ε₂ under 2, or under 5 if that zero is sharp."], "structure": {"cell": {"a": 3.08, "b": 18.91, "c": 3.025}, "sites": [["V", "4c", 0, 0.0689, 0.25], ["Mo", "4c", 0, 0.7983, 0.25], ["B", "4c", 0, 0.3867, 0.25], ["B", "4c", 0, 0.4778, 0.25], ["B", "4c", 0, 0.663, 0.25]], "relaxed_in": "r²SCAN", "starting_structure": "a calculated one, made by putting other elements into a structure from the Materials Project or the Crystallography Open Database and relaxing it with the learned potential PET-OMat"}, "values": {"unscreened_plasma_energy_of_free_electrons_eV": 5.17, "least_unscreened_plasma_energy_over_polarisations_eV": 4.19, "polarisation_of_plasmon_and_onset": "along c", "lowest_plasmon_eV": null, "interband_onset_eV": null, "reflectance_percent": {"450 nm": 46, "550 nm": 55, "633 nm": 61, "650 nm": 62}, "permittivity_at_633_nm": {"ε1": -7.1, "ε2": 21}, "interband_ε2": {"0.5 eV": 89, "0.75 eV": 68, "1 eV": 50, "1.25 eV": 37, "1.5 eV": 30, "2 eV": 20, "3 eV": 14, "5 eV": 13}, "plasmonic_quality_−ε1/ε2_at_633_nm": 0.35, "colour_CIELAB": {"L*": 79, "a*": 3, "b*": 9, "C*": 9}, "sunlight_absorbed_by_an_opaque_piece_percent": 36, "daylight_through_a_10_nm_film_percent": 26, "width_of_hyperbolic_range_eV": 0.0, "absorption_of_a_small_sphere_in_water_um2_per_um3": {"400 to 700 nm": 16, "700 to 1350 nm": 3.9}, "mean_interband_ε2_from_800_to_2500_nm": 52}, "ground_state": {"method": "r²SCAN", "program": "dft", "energy_above_hull_meV_per_atom": 16, "magnetic_order": "none"}, "notes_on_the_results": {"notes": ["The free electrons' plasma energy is 5.17 eV (5.4 along a, 4.2 along b and 5.8 along c). The plasmon is given for light polarised along c, where the crystal conducts best. That polarisation's ε₁ first rises through zero at 2.35 eV, but with an ε₂ of 12 that is too damped to count as a plasmon. That polarisation has no plasmon up to 24 eV.", "For light polarised along c, the ε₂ of the transitions between bands is already over 1 at 0.3 eV, the lowest energy that is looked at, so no onset is given.", "At 633 nm, depending on the polarisation, it reflects 66% along a, 61% along b and 57% along c, a contrast of 9 points.", "The absorption of a small sphere of it in water has no strong, clear peak between 0.5 and 5 eV, but rises to 36 μm² per μm³ by 5 eV. The sphere's plasmon needs ε₁ near −3.5 and a small ε₂.", "From 4.89 eV to 6.20 eV, ε₁ is negative for one polarisation and positive for another, and that is the widest of several such stretches. But to count as hyperbolic it has to be larger in size than ε₂ in both, and no such range is 0.05 eV wide. Within that stretch it comes nearest at 5.01 eV, where ε is −2.3 + 15i along a, 1.8 + 12i along b and 1.4 + 14i along c."]}, "run_times": {"this_property": ["r²SCAN single point with independent-particle optics (10 atoms, 630 k-points, 315-point k-mesh for the optics, 90 bands, k·p interpolation between the k-points): 69 s on 4 vCPUs (AMD EPYC)."]}}